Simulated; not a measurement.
{"formula": "Sr8Sb5Te", "space_group": "I-4", "property": "orbital make-up of the electronic states", "method": {"name": "r²SCAN+rVV10, with Löwdin's projections of the states", "program": "our DFT code", "known_error": "In our tests on 61 crystals, our DFT code and VASP agreed within 0.05 eV on a centre and 1 point on a share nine times in ten, but another choice of orbitals often changes a share by 10 to 60% of itself, and typically moves a centre by 0.1 eV, or by 0.3 for an early metal's d and 0.7 for a metal's p."}, "notes": ["Our DFT code projects the states on free atoms' orbitals, made orthogonal by Löwdin's method, and our own script averages over energy, so counts and shares are approximate.", "A shell's centre is the mean energy of the middle 80% of its filled states, over all its element's atoms, and its marks are the means around their 10% and 90% points. Its count includes its share of the bonds, so a formally empty shell has one too.", "Energies are from the Fermi level, and states are counted down to −17 eV. A shell may have gaps between its marks, so its centre is a mean and needn't be a level. Weight in a distant band can pull a mark far out, and the centre too.", "Densities of states are of both spins, and are converged to about 5%, except beside narrow peaks and in dips. Those at the Fermi level are averaged over about 0.1 eV, so beside a steep edge they take in its tail.", "The rest of the states lies in shells that aren't named, such as most elements' outer s, or in no orbital, as between the atoms. Most metals' empty p shells aren't projected on, so their neighbours' counts and shares take in part of that weight.", "The empty d shell of Sr is projected on for the shares, and not for the counts.", "The d shell of Sr is wide enough to take in part of the neighbours' states, so its weight at the Fermi level can be too high.", "These states are calculated without spin–orbit coupling, which would split Sb 5p and Te 5p."], "structure": {"cell": {"a": 9.94, "c": 9.949}, "sites": [["Sr", "8g", 0.0721, 0.1752, 0.3019], ["Sr", "8g", 0.0741, 0.3212, 0.9431], ["Sb", "2a", 0, 0, 0], ["Sb", "8g", 0.1273, 0.2506, 0.6223], ["Te", "2c", 0, 0.5, 0.25]], "relaxed_in": "r²SCAN+rVV10", "starting_structure": "a calculated one from the Alexandria database"}, "values": {"filled_shells": {"Sb 5s": {"electrons_per_atom": 1.8, "centre_eV": -7.9, "lower_mark_eV": -8.2, "upper_mark_eV": -7.5}, "Sb 5p": {"electrons_per_atom": 4.9, "centre_eV": -0.97, "lower_mark_eV": -2.0, "upper_mark_eV": -0.2}, "Te 5s": {"electrons_per_atom": 1.8, "centre_eV": -10.74, "lower_mark_eV": -10.8, "upper_mark_eV": -10.6}, "Te 5p": {"electrons_per_atom": 5.3, "centre_eV": -2.44, "lower_mark_eV": -2.8, "upper_mark_eV": -1.1}}, "states_at_the_fermi_level_per_eV_per_atom": 0.53, "mean_states_per_eV_per_atom_in_ranges_from_the_fermi_level": {"−1.5 to 0 eV": 1.05, "−0.3 to 0 eV": 0.81, "0 to 0.3 eV": 0.23, "0 to 1.5 eV": 0.048}, "shares_at_the_fermi_level_percent": {"Sb 5p": 72, "Sr 4d": 23, "Te 5p": 2, "the rest": 3}, "states_at_the_fermi_level_per_eV_per_atom_of_its_element": {"Sr 4d": 0.21, "Sb 5s": 0.004, "Sb 5p": 1.06, "Te 5s": 0.004, "Te 5p": 0.12}}, "ground_state": {"method": "r²SCAN+rVV10", "program": "our DFT code", "energy_above_hull_meV_per_atom": 0, "magnetic_order": "none"}, "notes_on_the_results": {"notes": ["Within 1.5 eV of the Fermi level the density of states, per eV and atom and averaged over about 0.1 eV, is highest (1.33) at −0.50 eV. It stays above half of that from −1.88 to −0.03 eV, which reaches beyond those 1.5 eV. Within 1.5 eV of the Fermi level it is lowest (0.000) at +1.20 eV.", "The remaining notes are on the crystal's structure and ground state.", "The ground state's Fermi level lies about 0.4 eV below a gap of about 1.6 eV, with 1 hole between them for every 14 atoms.", "Spin–orbit coupling takes the ground state's density of states at the Fermi level from 0.53 to 0.40 per eV per atom."]}, "run_times": {"this_property": ["Our DFT code, r²SCAN+rVV10 single point with density of states, 2 runs (14 atoms, 5×5×5 k-mesh, 10×10×10 k-mesh for the density of states): 1.8 to 1.9 min each on 16 vCPUs (AMD EPYC).", "Of these, the runs added for the analysis of the shells (methods run: r²SCAN+rVV10) used 30 vCPU-minutes.", "Of these, the runs added for the analysis of the Fermi level (methods run: r²SCAN+rVV10) used 28 vCPU-minutes.", "A calculation may also rest on runs that weren't added for it."]}}